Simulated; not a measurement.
{"formula": "CoMnCr2O6", "space_group": "R3", "property": "orbital make-up of the electronic states", "method": {"name": "r²SCAN+U (U = 2.3 eV on Co, 1.7 eV on Mn and 1 eV on Cr), with Löwdin's projections of the states", "program": "our DFT code", "known_error": "In our tests on eleven compounds of Cr to Ni, VASP's U, which acts on other orbitals than our DFT code's, gave the d states 1 to 9 points more of the valence edge, in one made the lowest empty state another band's, and moved the d states' centre up by up to 0.4 eV and the anion's p down by up to 0.6 in the five where those were compared, while another choice of orbitals often changes a share by 10 to 60% of itself."}, "notes": ["Our DFT code projects the states on free atoms' orbitals, made orthogonal by Löwdin's method, and our own script averages over energy, so counts and shares are approximate.", "A shell's centre is the mean energy of the middle 80% of its filled states, over all its element's atoms, and its marks are the means around their 10% and 90% points. Its count includes its share of the bonds, so a formally empty shell has one too.", "What a shell has below the lowest energy that is counted, as in the 2s bands of N, O and F, is left out, so its count can be short.", "Energies are from the valence-band top, and states are counted down to −12 eV. A shell may have gaps between its marks, so its centre is a mean and needn't be a level. Weight in a distant band can pull a mark far out, and the centre too.", "The U lowers the filled states of the shell that it acts on and raises the empty ones, so these figures depend on its size.", "The shares of the highest filled and the lowest empty state are means over any states that are degenerate with them. Those within 0.3 eV can differ, since a flatter band nearby can outweigh that state.", "The rest of the states lies in shells that aren't named, such as most elements' outer s, or in no orbital, as between the atoms. Most metals' empty p shells aren't projected on, so their neighbours' counts and shares take in part of that weight.", "The remaining notes are on the crystal's structure and ground state.", "In our tests on oxides, the gap in r²SCAN with a U missed measured ones by 0.5 eV on average, and was about as often too wide as too narrow.", "r²SCAN+U can choose the wrong magnetic order, or give one to a crystal that really has none."], "caution": "The crystal's structure or ground state is in some doubt; see the notes after the results.", "structure": {"cell": {"a": 4.991, "c": 13.526}, "sites": [["Co", "3a", 0, 0, 0], ["Mn", "3a", 0, 0, 0.486], ["Cr", "3a", 0, 0, 0.2886], ["Cr", "3a", 0, 0, 0.7948], ["O", "9b", 0.0157, 0.3003, 0.3919], ["O", "9b", 0.021, 0.6742, 0.5528]], "relaxed_in": "r²SCAN+U (U = 2.3 eV on Co, 1.7 eV on Mn and 1 eV on Cr)", "starting_structure": "a calculated one from the Alexandria database"}, "values": {"filled_shells": {"Co 3d": {"electrons_per_atom": 7.2, "centre_eV": -2.82, "lower_mark_eV": -5.7, "upper_mark_eV": -0.6}, "Mn 3d": {"electrons_per_atom": 4.8, "centre_eV": -4.54, "lower_mark_eV": -6.7, "upper_mark_eV": -1.9}, "Cr 3d": {"electrons_per_atom": 4.1, "centre_eV": -2.41, "lower_mark_eV": -5.8, "upper_mark_eV": -0.3}, "O 2p": {"electrons_per_atom": 5.0, "centre_eV": -3.85, "lower_mark_eV": -6.2, "upper_mark_eV": -1.3}}, "shares_within_0.3_eV_of_the_valence_band_top_percent": {"Cr 3d": 43, "O 2p": 34, "Co 3d": 18, "Mn 3d": 2, "the rest": 4}, "shares_within_0.3_eV_of_the_conduction_band_bottom_percent": {"Mn 3d": 43, "O 2p": 36, "Cr 3d": 8, "Co 3d": 6, "the rest": 7}, "shares_of_the_highest_filled_state_percent": {"Cr 3d": 43, "O 2p": 34, "Co 3d": 18, "Mn 3d": 1, "the rest": 4}, "shares_of_the_lowest_empty_state_percent": {"Mn 3d": 43, "O 2p": 33, "Cr 3d": 11, "Co 3d": 2, "the rest": 10}, "other_spins_edge_below_the_valence_band_top_eV": 0.67, "other_spins_edge_above_the_conduction_band_bottom_eV": 0.85, "top_and_bottom_have_opposite_spins": false}, "ground_state": {"method": "r²SCAN+U", "program": "our DFT code", "energy_above_hull_meV_per_atom": 27, "magnetic_order": "ferrimagnetic"}, "notes_on_the_results": {"notes": ["The remaining notes are on the crystal's structure and ground state.", "The electrons with a U may settle in several states, and this is the lowest that a search found in this cell."]}, "run_times": {"this_property": ["Our DFT code, r²SCAN+U single point with density of states (10 atoms, 6×6×6 k-mesh, 14×14×14 k-mesh for the density of states, spin-polarised): 56 s on 16 vCPUs (AMD EPYC)."]}}